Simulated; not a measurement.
{"material": "amorphous Zr₈₃Si₁₇ oxide", "family": "amorphous high-κ oxides", "design": {"base": "Zr", "second": "Si", "second_percent": 17, "third": null, "third_percent": 0, "fourth": null, "fourth_percent": 0, "nitrogen": 0}, "nominal_atomic_percent": {"O": 66.67, "Si": 5.67, "Zr": 27.67}, "method": "The learned potential PET-MAD-S 1.6 cooled 6 melts of about 101 atoms (starting temperature 3400 to 4200 K) at 76 to 91 K/ps, with its pressure corrected to DFT's, to 45% of their starting temperature, and then to 300 K in a few ps. r²SCAN+rVV10 then relaxed each glass's atoms and volume at 0 K. Springs kept the hot anions from pairing. So fast a quench leaves more disorder than a real glass has, and the composition may really crystallise or unmix. VASP then calculated the cells in r²SCAN+rVV10 at one k-point, without spin. A cell counts as relaxed if no force is over 0.15 eV/Å. A learned potential proposes how the ions follow a strain or a field, and directions in which it slides are pinned. That can leave one cell's modulus a fifth too high. The moduli are Voigt's averages, an upper bound. Neighbours are counted within 1.32 times the cation's usual distance to its three nearest anions, and their means are over the cations. The mean bond length averages each kind of bond's median. The formation energy is from the elements' crystals and molecules, whose runs had their own cutoff and k-meshes, with no correction. The electrons' responses are plain r²SCAN's. The spectrum is of independent electrons on a finer mesh, with the empty bands raised by HSE06's shift. Tauc's line is fitted where α is 30,000 to 200,000 per cm, and no gap is given where it ends well below the cells' lowest transitions. The index is at 633 nm, from ε∞ in a finite field, with that spectrum's dispersion.", "check_against_measurements": {"summary": "Against measurements on dense films and bulk glasses of oxides and oxynitrides, this method's mean error, and its root-mean-square error in a change, were: density 1% low and 5% (45 cases); Young's modulus 18% low and 21% (29 cases); index 1% high and 3% (34 cases); dielectric constant κ 3% low and 37% (76 cases); Tauc gap 13% low and 23% (31 cases, and 1 with no value). Over amorphous materials of all sorts, they were 1% high and 2% for 50 bond lengths, and 1% high and 13% for 53 coordination numbers. No formation energy or thermal conductivity was compared.", "properties": {"density": {"bar": "met", "least_change_taken_as_resolved": "12%"}, "Young's modulus": {"bar": "missed, with an error in a change of 21% (23% among films), against a bar of 11% and 64% for predicting no change", "least_change_taken_as_resolved": "26%"}, "refractive index": {"bar": "missed, with an error in a change of 4.1% among films, against a bar of 3.5% and 19% for predicting no change", "least_change_taken_as_resolved": "7%"}, "dielectric constant κ": {"bar": "missed, with an error in a change of 37% (45% among films), against a bar of 15% and 90% for predicting no change", "least_change_taken_as_resolved": "57%"}, "Tauc gap": {"bar": "missed, with an error in a change of 23%, against a bar of 9% and 39% for predicting no change", "least_change_taken_as_resolved": "26%"}, "mean bond length": {"bar": "missed, with an error in a change of 2.7% among films, against a bar of 2% and 22% for predicting no change", "least_change_taken_as_resolved": "4%"}, "mean coordination number": {"bar": "missed, with an error in a change of 13% (15% among films), against a bar of 10% and 69% for predicting no change", "least_change_taken_as_resolved": "17%"}}}, "known_limit": "In the comparison with measurements, five of nine films with much La or Zr had a calculated κ of 1.6 to 1.8 times the measured one, though two of LaLuO₃ had a third too little. So a rise in κ that comes from adding either may not be real.", "density_g_per_cm3": {"mean": 5.003, "standard_error": 0.034, "cells": 6}, "youngs_modulus_gpa": {"mean": 127.043, "standard_error": 3.322, "cells": 6}, "refractive_index": {"mean": 2.086, "standard_error": 0.011, "cells": 4}, "static_dielectric_constant": {"mean": 19.814, "standard_error": 0.691, "cells": 4}, "tauc_gap_ev": {"mean": 5.267, "standard_error": 0.01, "cells": 4}, "mean_coordination": {"mean": 6.064, "standard_error": 0.06, "cells": 6}, "mean_bond_length_angstrom": {"mean": 2.078, "standard_error": 0.004, "cells": 6}, "formation_energy_ev_per_atom": {"mean": -3.537, "standard_error": 0.002, "cells": 6}, "reuss_lower_bound_on_youngs_modulus_gpa": 112.923, "neighbours": {"O": {"Si": {"number": 0.339, "median_distance_angstrom": 1.634}, "Zr": {"number": 2.693, "median_distance_angstrom": 2.134}}, "Si": {"O": {"number": 4.029, "median_distance_angstrom": 1.634}}, "Zr": {"O": {"number": 6.476, "median_distance_angstrom": 2.134}}}, "spectrum": {"note": "Near and below the gap it includes the defect states that so fast a quench leaves.", "photon_energy_ev": [4.3, 4.8, 5.3, 5.8, 6.3, 6.8, 7.3, 7.8, 8.3], "epsilon_2": [0.0, 0.001, 0.051, 0.524, 1.824, 3.547, 4.769, 5.186, 5.258]}, "notes_on_the_results": {"remarks": ["HSE06's highest filled and lowest empty levels at Γ, which may be a defect's, lie 4.82, 5.22, 5.26, 5.17 eV apart in the cells. It puts the six levels on each side of the gap 1.15 eV further apart, on average, than r²SCAN does.", "Tauc's line is fitted to the cells' mean r²SCAN spectrum of independent electrons, raised by that much, where α is 30,000 to 200,000 cm⁻¹. α first reaches 10,000 cm⁻¹ at 5.40 eV and 100,000 cm⁻¹ at 6.00 eV.", "The cells' own indices are 2.068, 2.066, 2.097, 2.112, and those cells' mean density is 4.987 g/cm³."]}, "run_times": ["melt and quench on the learned potential PET-MAD-S 1.6 (with VASP's single points, to correct its pressure), 6 runs (99 to 102 atoms): 5,682 to 7,324 s each on 4 vCPUs (AMD EPYC).", "r²SCAN+rVV10 relaxation in VASP, 6 runs (99 to 102 atoms): 228 to 685 s each on 16 vCPUs (AMD EPYC, Intel Xeon).", "r²SCAN response to a field in VASP, 4 runs (99 to 102 atoms): 1,128 to 1,693 s each on 16 vCPUs (AMD EPYC, Intel Xeon).", "r²SCAN+rVV10 force constants in VASP, 4 runs (99 to 102 atoms): 540 to 758 s each on 16 vCPUs (AMD EPYC, Intel Xeon).", "r²SCAN+rVV10 elastic constants in VASP, 6 runs (99 to 102 atoms): 747 to 1,381 s each on 16 vCPUs (AMD EPYC, Intel Xeon).", "HSE06 levels in VASP, 4 runs (99 to 102 atoms): 187 to 263 s each on 16 vCPUs (AMD EPYC, Intel Xeon).", "r²SCAN optical spectrum in VASP, 4 runs (99 to 102 atoms): 597 to 912 s each on 16 vCPUs (AMD EPYC)."]}